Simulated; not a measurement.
{"formula": "CoBr2", "space_group": "P-3m1", "property": "the paramagnet's gap, local moments and mass enhancement, from its d electrons' repulsion", "method": {"name": "DFT+DMFT, starting from the crystal as relaxed in r²SCAN+U+rVV10 (U = 2.3 eV on Co)", "program": "w2dynamics 1.1.5; Quantum ESPRESSO 7.5; TRIQS 4.0.2", "settings": {"double_counting": "following", "bands": "pbesol", "kelvin": 600, "anion_u": true}, "run_in": "PBEsol+DMFT at 600 K", "by_quantity": ["band gap: PBEsol+DMFT at 600 K, paramagnetic"], "in_general": "Dynamical mean-field theory solves open d shells' density–density repulsion by quantum Monte Carlo, without magnetic order, spin–orbit coupling or correlations between atoms. It starts from DFT, with a fixed U lowering anions' p levels. U is from linear response (±0.5 eV), and J 70% of the atom's. Gaps are mostly within 1 eV of measurement (Fe₂O₃'s is nearly doubled), γ within about threefold. Some Mott insulators stay metallic. This calculation starts from PBEsol's bands. In our tests its gaps on r²SCAN's and PBEsol's bands differed by up to about 0.8 eV, either way. On r²SCAN's its γ was lower in 9 of 10 metals, typically by 15%, and so further below measurement in 8. On r²SCAN's bands over a third of the high-spin oxides of Mn, Fe and Co didn't settle, and so got no values. On PBEsol's, the fluoride MnF₂'s gap is 2 to 4 eV too narrow. Quantum ESPRESSO gives the bands and U. TRIQS gives the orbitals and lattice sums, and w2dynamics the Monte Carlo, which TRIQS repeats. Our own scripts run the loop, fit the self-energy, and derive gaps, masses and γ.", "caveats": ["A broad band may give none, though it holds many states. The gap is found from a self-energy that is continued from imaginary frequencies, so gaps that differ by under about 0.4 eV may differ only by noise.", "Hund's coupling, the double counting and the use of a U on anions were chosen here to suit measured gaps, masses and heat capacities, perhaps including this crystal's."]}, "notes": ["DFT+DMFT of the paramagnet at 600 K, by w2dynamics and TRIQS on Quantum ESPRESSO's PBEsol bands without spin. The p levels are lowered by a fixed U, from linear response in other compounds: 3 eV on Br. The d shells have U from linear response and J at 70% of the free atom's: 7.1 and 0.88 eV for Co."], "structure": {"cell": {"a": 3.745, "c": 6.101}, "sites": [["Co", "1a", 0, 0, 0], ["Br", "2d", "1/3", "2/3", 0.2356]], "relaxed_in": "r²SCAN+U+rVV10 (U = 2.3 eV on Co)", "starting_structure": "a calculated one from the Materials Project"}, "values": {"paramagnet's_state_by_DMFT_(insulator_semimetal_bad_metal_damped_metal_or_Fermi_liquid)": "insulator", "paramagnet's_gap_by_DMFT_in_eV": 3.4, "magnetic_ions'_share_of_the_states_at_the_poorer_edge_of_the_gap_by_DMFT_taken_as_0_if_there_is_no_gap_or_a_wide_band_sets_it_in_%": 81, "mass_enhancement_by_DMFT": null, "electronic_heat_capacity_coefficient_γ_by_DMFT_per_formula_unit_in_mJ/(mol_K²)": null, "paramagnet's_largest_lasting_local_moment_along_one_axis_by_DMFT_in_μB": 2.9, "largest_instantaneous_local_moment_along_one_axis_by_DMFT_in_μB": 2.89}, "notes_on_the_results": {"notes": ["The paramagnet is an insulator, with a gap of 3.4 eV, where the bands have none. In their nearest 0.5 eV, the main bodies of states are 81% Co d on the filled side and 97% Co d on the empty one.", "Co's d shell holds 7.11 electrons with its share of the bonds (7.74 in the bands), and that number fluctuates by ±0.36. Electrons in each orbital, lowest level first (x lies along a, and z at right angles to a and b): t₂g 1.64 × 2; t₂g (dz²) 1.65; eg 1.08 × 2. The chains stayed in several orbital configurations, so these are rough.", "Co's moment is 2.89 μB at any instant, as a root mean square along one axis, and 2.87 μB of that lasts rather than being screened. Its d states peak at about −2.7 and +2.3 eV from the middle of the gap. Peaks that lie over 1 eV away are rough, and may merge. A broad band may give none, though it holds many states. The gap is found from a self-energy that is continued from imaginary frequencies, so gaps that differ by under about 0.4 eV may differ only by noise."]}, "run_times": {"this_calculation": ["Quantum ESPRESSO, DFPT@PBEsol linear-response Hubbard U with its ground state (3 atoms, 1 perturbed atom, coarse k- and q-meshes): 24 s on 16 vCPUs (AMD EPYC)."]}}